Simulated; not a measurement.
{"formula": "Cd2Zn2Te3Se", "space_group": "C2", "property": "refractive index and optical absorption", "method": {"name": "r²SCAN+rVV10 by independent particles, moved to HSE06's gap, without excitons, local fields, phonons or spin–orbit coupling", "program": "dft", "known_error": "In our tests on 54 crystals with direct gaps over 1.2 eV, it missed the refractive index measured below the gap by 3% on average, while Abbe numbers were about a quarter too high, and absorption near the edge was often only half the measured."}, "notes": ["If p, d or f levels of Te form a band edge, spin–orbit coupling mixes them, which can shrink the spread between polarisations.", "The onsets share the error of HSE06's gap. In our tests on 150 semiconductors to which it gave 1 to 4 eV, HSE06 missed the measured gap by 0.3 eV on average, and was up to about 1 eV too narrow in ionic ones.", "The remaining notes are on the crystal's structure and ground state.", "The gap in r²SCAN+rVV10 is typically 20 to 30% too narrow, by our tests.", "With spin–orbit coupling a gap in r²SCAN+rVV10 is usually too narrow, so it needn't be nearer the real one than the gap without."], "caution": "Some of these results are doubtful; see the notes after them.", "structure": {"cell": {"a": 13.676, "b": 6.226, "c": 6.217, "beta": 116.58}, "sites": [["Cd", "4c", 0.1208, 0, 0.8605], ["Zn", "4c", 0.12, 0.4765, 0.3826], ["Te", "2a", 0, 0.7111, 0], ["Te", "4c", 0.2501, 0.2361, 0.275], ["Se", "2b", 0, 0.2626, 0.5]], "relaxed_in": "r²SCAN+rVV10", "starting_structure": "a calculated one from the Open Quantum Materials Database"}, "values": {"refractive_index_at_long_wavelengths": 2.67, "electronic_permittivity": 7.13, "refractive_index_at_589_nm": 2.99, "refractive_index_at_589_nm_by_polarisation": {"at 13° from a": 2.97, "along b": 3.0, "at 14° from c": 3.0}, "birefringence_at_long_wavelengths": 0.027, "birefringence_at_589_nm": 0.025, "abbe_number": null, "onset_of_direct_absorption_at_1_per_μm_eV": 1.85, "onset_above_band_gap_eV": 0.09, "onset_of_direct_absorption_at_10_per_μm_eV": 3.09, "direct_absorption_at_589_nm_per_μm": 3.3, "efficiency_of_an_ideal_solar_cell_0.5_μm_thick_by_direct_absorption_percent": 24.7}, "ground_state": {"method": "r²SCAN+rVV10", "program": "dft", "energy_above_hull_meV_per_atom": 23, "magnetic_order": "none"}, "notes_on_the_results": {"notes": ["Every transition is moved up by 0.45 eV, which makes the least direct gap 1.76 eV, as in HSE06. That is also its band gap.", "The transition across r²SCAN+rVV10's least direct gap, at Γ, is allowed: its Kane energy 2|p|²/m is 4.0 eV, as a mean over polarisations. Another strong transition lies only 0.08 eV higher, and isn't counted.", "Some polarisation reaches 1 per μm at 1.80 eV, and at 1.88 eV all of them do, a spread of 0.09 eV.", "Up to 9 eV, the mean ε₂, smoothed, has a peak of 15 at 5.5 eV.", "Light of 589 nm lies above the direct gap, so the index there is the real part of a complex one, which we haven't tested and which can change fast with the wavelength. The mean index rises by 0.0697 from 656 to 486 nm, for an Abbe number of 28.6, which doesn't count, since the crystal absorbs at or near those wavelengths.", "Sunlight (AM1.5G) offers 20.7 mA/cm² above the band gap of 1.76 eV, of which a film 500 nm thick on a mirror, with no reflection at its front, absorbs 18.4. With only the radiative loss of a perfect absorber with that gap, a film's efficiency would be 24.7%.", "Spin–orbit coupling, which is left out, narrows the least direct gap by 0.24 eV, and may move the onsets by as much. The absorption at 589 nm could then be much stronger."]}, "run_times": {"this_property": ["HSE06 single point (8 atoms, 75 k-points): 68 s on 16 vCPUs (AMD EPYC).", "r²SCAN+rVV10 single point with independent-particle optics, 2 runs (8 atoms, 75 k-points): 33 s (1 k-point for the optics, 14 empty bands) and 8.4 min (43 empty bands) on 4 vCPUs.", "Together these used 54 vCPU-minutes."]}}